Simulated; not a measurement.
{"material": "I4/mmm SrGa₄(101) on P6₃/mmc MnBi(10-10)", "family": "joints between two conductors", "design": {"substrate": "MnBi", "film": "SrGa4", "fit": 1}, "method": "One abrupt interface between two stoichiometric slabs in vacuum, at 0 K, with the film strained to the substrate. Indices are on the axes of each space group's standard setting. Each crystal was relaxed beforehand in r²SCAN+rVV10 in VASP. The learned potential PET-MAD ranked its faces and endings, and with D3 chose the arrangement, and but for magnetic metals and some other magnets set the film's thinning and inner displacements and each slab's far face, which DFT holds as they are. r²SCAN+rVV10 in our DFT code (PAW, 480 eV, dipole correction) relaxed up to 6 Å on each side of the interface, and the same atoms of each slab alone, for up to three pairs of endings. The values are those of the pair with the highest work of separation less the cost of its two cuts, which is the potential's less what the bare slabs gain in DFT.", "check_against_measurements": {"summary": "The works were compared with published values for 30 pairs. The 6 pairs of solid elements, whose values rest on estimated surface energies, were 0.27 J/m² off (root mean square), but the 24 of a metal on a carbide, nitride or boride, mostly measured as liquid drops and then raised by 28% (the median by which the solid metals' calculated surface energies exceed their liquids' measured surface tensions), were 1.3 J/m² too high on average, and their differences hardly beat predicting none (1.15 against 1.26 J/m²). The work functions of 41 faces, nearly all of elements, were 0.31 eV off, and 0.11 eV too low on average. Works between other compounds, and the distance, are unchecked. About a fifth of the library was added after this comparison: most of its magnets, ordered alloys and semimetals, every crystal of over 24 atoms, and those with Pr, Nd or a noble gas.", "properties": {"work of separation": {"bar": "missed, with an error in a change of 1.18 J/m², against a bar of 0.45 and 1.44 for predicting no change", "least_change_taken_as_resolved": "1.45 J/m²"}, "contact potential": {"bar": "missed, with an error in a change of 0.41 eV, against a bar of 0.30 and 0.82 for predicting no change", "least_change_taken_as_resolved": "0.45 eV"}}}, "warnings": ["r²SCAN often makes a magnetic metal's moments too large, as it may MnBi's.", "Nothing tests how far the two crystals would react in time, or whether this interface could be grown. Other faces, endings or oxygen contents can give very different values."], "substrate": {"formula": "MnBi", "space_group": "P6_3/mmc", "lattice_lengths_A": [4.28, 4.28, 5.998], "face": "(10-10)", "cells_in_the_ending": 1, "outer_planes_before_relaxing": "Bi, Mn₂ at 1.2 Å, Bi at 2.5 Å", "on_the_relaxed_bare_face": "each element's outermost atom lies at a depth of 0.0 Å for Bi and 1.3 Å for Mn", "bare_work_function_eV": 4.4}, "film": {"formula": "SrGa4", "space_group": "I4/mmm", "lattice_lengths_A": [4.405, 4.405, 10.643], "face": "(101)", "cells_in_the_ending": 1, "outer_planes_before_relaxing": "Ga, Ga at 0.5 Å, Sr at 1.6 Å, Ga at 2.6 Å", "on_the_relaxed_bare_face": "each element's outermost atom lies at a depth of 0.0 Å for Ga and 1.3 Å for Sr", "note": "The lattice lengths are the unstrained crystal's, and the bare levels the strained film's.", "bare_work_function_eV": 4.24}, "fit": "2 cells of SrGa₄(101) on 2 of MnBi(10-10), with [010] along [1-210], in 51.3 Å² and 62 atoms; the film is strained by +4.1% and −2.8% in the plane and +0.2% along its normal", "values": {"work_of_separation_J_per_m2": 1.39, "shortest_distance_across_A": 2.69, "contact_potential_eV": -0.16}, "standard_errors": {}, "definitions": {"work_of_separation_J_per_m2": "The energy to part the interface into two relaxed slabs, with the film still strained.", "shortest_distance_across_A": "The shortest distance between an atom of the substrate and one of the film.", "contact_potential_eV": "The film's work function less the substrate's, on the bare faces that join."}, "search": ["the learned potential PET-MAD, with D3's dispersion, relaxed 30 placings of 3 pairs of endings, and has a work of separation of 1.75 J/m² for this one", "MnBi ends, before relaxing and in one cell of its face, in Bi, Mn₂ at 1.2 Å, Bi at 2.5 Å", "SrGa₄ ends, before relaxing and in one cell of its face, in Ga, Ga at 0.5 Å, Sr at 1.6 Å, Ga at 2.6 Å", "the potential has no spin, and was given Ti in place of Mn", "in the search, magnetic MnBi kept its bulk's structure throughout"], "other_endings": ["in the same DFT with SrGa₄ ending in Ga, Ga at 0.5 Å, Ga at 1.5 Å, Ga at 2.0 Å, which ranks 0.13 J/m² behind: contact potential +0.16 eV and work of separation 1.22 J/m², with a bare work function of 4.57 eV for SrGa₄ and Ga–Mn nearest across (its joined cell's furthest atom, of Ga, moved 0.43 Å)", "in the same DFT with SrGa₄ ending in Sr, Ga at 1.0 Å, Ga at 1.6 Å, Ga at 2.5 Å, which ranks 0.22 J/m² behind: contact potential −2.13 eV and work of separation 1.12 J/m², with a bare work function of 2.28 eV for SrGa₄ and Ga–Bi nearest across (its joined cell's furthest atom, of Ga, moved 0.24 Å)"], "bonding": "shortest distance across 2.69 Å (Ga–Mn, the film's atom first); contacts within 1.17 times their covalent radii and 0.7 Å of both atoms' shortest: Ga–Mn 7.8 per nm² at 2.69–2.76 Å, Ga–Bi 7.8 per nm² at 2.87–3.15 Å, Sr–Bi 3.9 per nm² at 3.26–3.27 Å", "magnetism": ["bulk MnBi is ferromagnetic, with 4.0 µB on Mn and 3.9 µB for each formula unit, which came lowest from 6 collinear starts in VASP's r²SCAN before it was relaxed, by 113 meV for each magnetic atom; longer and non-collinear orders weren't tried, and the real crystal's may differ", "in our DFT code's spheres, which differ from VASP's, its magnetic atoms nearest the interface have 3.9 to 4.0 µB on Mn, against 4.2 µB on Mn at the bare face; inside the slab they have 4.1 µB on Mn", "with spins started as in the bulk, the joined cell has 62.7 µB, and its parts 62.9"], "moments_of_the_structures_atoms_bohr_magnetons": [-0.24, 4.21, 4.21, -0.17, -0.17, 4.08, 4.08, -0.17, -0.16, 4.07, 4.09, -0.18, -0.15, 4.04, 3.92, -0.09, -0.24, 4.21, 4.21, -0.17, -0.16, 4.08, 4.08, -0.17, -0.16, 4.07, 4.09, -0.17, -0.16, 4.02, 3.95, -0.08, 0.0, 0.0, 0.0, 0.0, -0.0, 0.0, -0.0, 0.0, 0.0, -0.0, -0.0, 0.01, -0.0, -0.0, -0.03, -0.0, 0.0, 0.0, 0.0, -0.0, 0.0, 0.0, 0.0, 0.0, -0.0, 0.0, 0.01, -0.0, -0.0, -0.04], "structure": {"cell_A": [[4.28, 0.0, 0.0], [0.0, 11.995, 0.0], [0.0, 0.0, 40.32]], "symbols": "Bi Mn Mn Bi Bi Mn Mn Bi Bi Mn Mn Bi Bi Mn Mn Bi Bi Mn Mn Bi Bi Mn Mn Bi Bi Mn Mn Bi Bi Mn Mn Bi Ga Ga Sr Ga Ga Ga Ga Sr Ga Ga Ga Ga Sr Ga Ga Ga Ga Sr Ga Ga Ga Ga Sr Ga Ga Ga Ga Sr Ga Ga", "substrate_atoms": 32, "positions_from_the_learned_potential_A": [[0.0, 1.5, 7.15], [2.14, 0.0, 8.38], [2.14, 3.0, 8.38], [4.28, 4.5, 9.62], [2.14, 1.5, 10.85], [4.28, 0.0, 12.09], [4.28, 3.0, 12.09], [2.14, 4.5, 13.32], [0.0, 1.5, 14.56], [2.14, 0.0, 15.8], [2.14, 3.0, 15.8], [4.28, 4.5, 17.03], [2.14, 1.5, 18.27], [0.0, 0.0, 19.5], [0.0, 3.0, 19.5], [2.14, 4.5, 20.74], [0.0, 7.5, 7.15], [2.14, 6.0, 8.38], [2.14, 9.0, 8.38], [4.28, 10.5, 9.62], [2.14, 7.5, 10.85], [4.28, 6.0, 12.09], [4.28, 9.0, 12.09], [2.14, 10.5, 13.32], [0.0, 7.5, 14.56], [2.14, 6.0, 15.8], [2.14, 9.0, 15.8], [4.28, 10.5, 17.03], [2.14, 7.5, 18.27], [0.0, 6.0, 19.5], [0.0, 9.0, 19.5], [2.14, 10.5, 20.74], [0.94, 9.48, 33.17], [0.94, 4.73, 32.62], [3.09, 7.27, 31.86], [3.08, 3.99, 30.59], [0.95, 5.44, 30.07], [0.95, 7.8, 29.12], [3.09, 9.2, 28.62], [3.09, 5.7, 27.56], [0.92, 8.19, 26.51], [3.04, 9.57, 26.03], [1.0, 5.99, 25.01], [3.15, 7.39, 24.35], [0.79, 9.94, 23.59], [1.26, 6.53, 22.47], [3.44, 7.67, 21.67], [3.08, 3.48, 33.17], [3.08, 10.73, 32.62], [0.95, 1.28, 31.86], [0.94, 9.99, 30.59], [3.09, 11.43, 30.07], [3.09, 1.8, 29.12], [0.95, 3.21, 28.62], [0.95, 11.7, 27.56], [3.12, 2.18, 26.53], [1.01, 3.57, 26.04], [3.03, 11.97, 25.04], [0.9, 1.38, 24.39], [3.22, 3.88, 23.66], [2.88, 0.56, 22.5], [0.71, 1.69, 21.71]], "relaxed_positions_A": [[0.0, 1.5, 7.15], [2.14, 0.0, 8.38], [2.14, 3.0, 8.38], [4.28, 4.5, 9.62], [2.14, 1.5, 10.85], [4.28, 0.0, 12.09], [4.28, 3.0, 12.09], [2.14, 4.5, 13.32], [0.0, 1.5, 14.56], [2.15, -0.01, 15.79], [2.14, 2.99, 15.81], [4.28, 4.51, 17.06], [2.15, 1.45, 18.26], [0.06, 0.06, 19.67], [-0.03, 2.94, 19.48], [2.02, 4.41, 20.6], [0.0, 7.5, 7.15], [2.14, 6.0, 8.38], [2.14, 9.0, 8.38], [4.28, 10.5, 9.62], [2.14, 7.5, 10.85], [4.28, 6.0, 12.09], [4.28, 9.0, 12.09], [2.14, 10.5, 13.32], [0.0, 7.5, 14.56], [2.13, 5.98, 15.78], [2.14, 8.99, 15.81], [4.28, 10.51, 17.06], [2.11, 7.45, 18.25], [-0.07, 6.06, 19.64], [0.02, 8.94, 19.48], [2.26, 10.38, 20.64], [0.96, 9.53, 33.22], [0.96, 4.78, 32.66], [3.1, 7.32, 31.91], [3.1, 4.04, 30.64], [0.96, 5.48, 30.11], [0.96, 7.84, 29.16], [3.1, 9.25, 28.67], [3.1, 5.75, 27.6], [0.92, 8.23, 26.52], [3.04, 9.61, 26.06], [1.02, 6.01, 25.02], [3.16, 7.42, 24.4], [0.84, 9.94, 23.56], [1.17, 6.49, 22.42], [3.32, 7.68, 21.68], [3.1, 3.53, 33.22], [3.1, 10.78, 32.66], [0.96, 1.32, 31.91], [0.96, 10.03, 30.64], [3.1, 11.48, 30.11], [3.1, 1.85, 29.16], [0.96, 3.26, 28.67], [0.96, 11.74, 27.6], [3.13, 2.24, 26.53], [1.01, 3.62, 26.07], [3.04, 12.01, 25.04], [0.91, 1.41, 24.42], [3.21, 3.91, 23.59], [2.96, 0.51, 22.44], [0.82, 1.72, 21.72]], "largest_force_eV_per_A": 0.071}, "run_times": ["structure search with the learned potential PET-MAD and D3 (62 atoms): 150 s on 16 vCPUs (AMD EPYC).", "r²SCAN+rVV10 relaxation of a slab in our DFT code, 7 runs (30 to 62 atoms): 57 to 1,346 s each on 16 vCPUs (AMD EPYC, Intel Xeon).", "r²SCAN+rVV10 single point of a slab in our DFT code, 3 runs (62 atoms): 174 to 252 s each on 60 vCPUs (Intel Xeon).", "r²SCAN+rVV10 single point of a slab in our DFT code, 4 runs (30 to 32 atoms): 67 to 212 s each on 16 vCPUs (AMD EPYC, Intel Xeon)."]}